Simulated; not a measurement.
{"formula": "Mg15V", "space_group": "P-6m2", "property": "magnetic moments under pressure", "method": {"name": "r²SCAN, from cells of slightly less and more volume with the shape and atoms relaxed, at 0 K", "program": "dft", "known_error": "In our tests of r²SCAN on three strongly magnetic metals, the net moment's fall with pressure was within 12% of the measured one in two of them, but three times too small in YFe₂, and in 29 crystals whose d ln m/d ln V was 1 or more, another meta-GGA found no magnetic order in half, and typically differed by a factor of two in the rest."}, "notes": ["The remaining notes are on the crystal's structure and ground state.", "r²SCAN can give a metal moments that are too large, or that the real one lacks, and can choose the wrong order."], "caution": "The crystal's structure or ground state is in some doubt; see the notes after the results.", "values": {"log_moment_slope_with_log_volume": 0.25, "hydrostatic_bulk_modulus_GPa": 42.1}, "structure": {"cell": {"a": 6.329, "c": 10.149}, "sites": [["Mg", "1a", 0, 0, 0], ["Mg", "2h", "1/3", "2/3", 0.2485], ["Mg", "3j", 0.5008, 0.4992, 0], ["Mg", "3k", 0.4998, 0.5002, 0.5], ["Mg", "6n", 0.8361, 0.1639, 0.2554], ["V", "1b", 0, 0, 0.5]], "relaxed_in": "r²SCAN", "starting_structure": "a calculated one from the Alexandria database"}, "ground_state": {"method": "r²SCAN", "program": "dft", "energy_above_hull_meV_per_atom": 42, "magnetic_order": "antiferromagnetic"}, "notes_on_the_results": {"notes": ["With 2% less and more volume (steps of 0.02 in ln V), and the shape and atoms relaxed, in the same magnetic order, the pressure changes by +0.88 and −0.81 GPa, which is a bulk modulus of 42.1 GPa. Each 1% of volume changes a by 0.33% and c by 0.33%.", "The integral of the spin density's size, which is 0.31 μB per atom, changes by −0.50% when squeezed and by +0.49% when stretched, so d ln m/d ln V is 0.25.", "The remaining notes are on the crystal's structure and ground state.", "A non-collinear magnetic order, of which none was calculated, is likely to be lower.", "In its magnetic order, a distortion shifts atoms by up to 0.01 Å, which is averaged out in the structure that is given."]}, "run_times": {"this_property": ["r²SCAN relaxation in a fixed cell, 6 runs (32 atoms, 135 k-points, spin-polarised): from 2.9 min (1 step) to 5.8 min (3 steps) on 16 vCPUs (Intel Xeon), summing to 27 min."]}}